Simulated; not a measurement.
{"formula": "Hf3P2", "space_group": "Pnma", "property": "Bader charges", "method": {"name": "r²SCAN, with Bader's analysis of the density", "program": "our DFT code", "known_error": "In our tests on over 100 crystals, our DFT code's and VASP's mean charges of an element differed by 0.01 e in the median, and by about 0.3 e at most, in perchlorates, where our DFT code's match a calculation with all the electrons."}, "notes": ["Sites are numbered by element in the order of the structure's list, and are given only where an element's atoms differ by 0.05 e or more.", "A Bader charge is not an oxidation state: in a salt it's usually smaller, and in an alloy it also counts how the atoms share the space.", "Our own script averages the atoms' charges, and gives any maximum of the density on a bond between two like atoms of a non-metal or metalloid to those atoms.", "Electrons between the atoms, as in an electride, count as an atom's unless the density has a maximum there.", "The values leave out spin–orbit coupling."], "structure": {"cell": {"a": 10.174, "b": 3.583, "c": 9.823}, "sites": [["Hf", "4c", 0.0454, 0.25, 0.1269], ["Hf", "4c", 0.216, 0.25, 0.7983], ["Hf", "4c", 0.3745, 0.25, 0.0659], ["P", "4c", 0.307, 0.25, 0.5015], ["P", "4c", 0.4724, 0.25, 0.8222]], "relaxed_in": "r²SCAN", "starting_structure": "a measured one from the Crystallography Open Database"}, "values": {"mean_charges_e": {"Hf": 1.29, "P": -1.93}, "charges_of_unlike_sites_e": {"Hf1": 1.4, "Hf2": 1.24, "Hf3": 1.23}, "mean_basin_volumes_Å3": {"Hf": 15.3, "P": 21.8}}, "ground_state": {"method": "r²SCAN", "program": "our DFT code", "energy_above_hull_meV_per_atom": 0, "magnetic_order": "none"}, "run_times": {"this_property": ["Our DFT code, r²SCAN single point with Bader charges (20 atoms, 264 k-points): 42 s on 16 vCPUs (AMD EPYC)."]}}